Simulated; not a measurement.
{"formula": "Sr14Al8Ge3", "space_group": "R-3", "property": "orbital make-up of the electronic states", "method": {"name": "r²SCAN, with Löwdin's projections of the states", "program": "our DFT code", "known_error": "In our tests on 61 crystals, our DFT code and VASP agreed within 0.05 eV on a centre and 1 point on a share nine times in ten, but another choice of orbitals often changes a share by 10 to 60% of itself, and typically moves a centre by 0.1 eV, or by 0.3 for an early metal's d and 0.7 for a metal's p."}, "notes": ["Our DFT code projects the states on free atoms' orbitals, made orthogonal by Löwdin's method, and our own script averages over energy, so counts and shares are approximate.", "A shell's centre is the mean energy of the middle 80% of its filled states, over all its element's atoms, and its marks are the means around their 10% and 90% points. Its count includes its share of the bonds, so a formally empty shell has one too.", "Energies are from the valence-band top, and states are counted down to −17 eV. A shell may have gaps between its marks, so its centre is a mean and needn't be a level. Weight in a distant band can pull a mark far out, and the centre too.", "The shares of the highest filled and the lowest empty state are means over any states that are degenerate with them. Those within 0.3 eV can differ, since a flatter band nearby can outweigh that state.", "The rest of the states lies in shells that aren't named, such as most elements' outer s, or in no orbital, as between the atoms. Most metals' empty p shells aren't projected on, so their neighbours' counts and shares take in part of that weight.", "The empty d shell of Sr is projected on for the shares, and not for the counts.", "The d shell of Sr is wide enough to take in part of the neighbours' states, so its weight in the filled states can be too high."], "caution": "The crystal's structure or ground state is in some doubt; see the notes after the results.", "values": {"filled_shells": {"Al 3p": {"electrons_per_atom": 2.9, "centre_eV": -1.44, "lower_mark_eV": -4.5, "upper_mark_eV": -0.2}, "Ge 4s": {"electrons_per_atom": 1.7, "centre_eV": -7.05, "lower_mark_eV": -7.2, "upper_mark_eV": -6.3}, "Ge 4p": {"electrons_per_atom": 4.4, "centre_eV": -0.73, "lower_mark_eV": -1.7, "upper_mark_eV": -0.2}}, "shares_within_0.3_eV_of_the_valence_band_top_percent": {"Al 3p": 33, "Sr 4d": 32, "Ge 4p": 30, "the rest": 5}, "shares_within_0.3_eV_of_the_conduction_band_bottom_percent": {"Sr 4d": 55, "Al 3p": 25, "Ge 4p": 3, "the rest": 17}, "shares_of_the_highest_filled_state_percent": {"Al 3p": 45, "Sr 4d": 28, "Ge 4p": 23, "the rest": 4}, "shares_of_the_lowest_empty_state_percent": {"Sr 4d": 55, "Al 3p": 25, "Ge 4p": 4, "the rest": 16}}, "structure": {"cell": {"a": 11.991, "c": 39.967}, "sites": [["Sr", "3a", 0, 0, 0], ["Sr", "3b", 0, 0, 0.5], ["Sr", "6c", 0, 0, 0.0903], ["Sr", "18f", 0.0027, 0.4938, 0.3032], ["Sr", "18f", 0.0117, 0.3705, 0.7856], ["Sr", "18f", 0.0211, 0.7309, 0.7841], ["Sr", "18f", 0.0902, 0.8748, 0.2896], ["Al", "6c", 0, 0, 0.2231], ["Al", "6c", 0, 0, 0.3598], ["Al", "18f", 0.0137, 0.8781, 0.1677], ["Al", "18f", 0.0582, 0.91, 0.4156], ["Ge", "18f", 0.0552, 0.535, 0.6161]], "relaxed_in": "r²SCAN", "starting_structure": "a measured one from the Crystallography Open Database"}, "ground_state": {"method": "r²SCAN", "program": "our DFT code", "energy_above_hull_meV_per_atom": 0, "magnetic_order": "none"}, "notes_on_the_results": {"notes": ["The remaining notes are on the crystal's structure and ground state.", "In r²SCAN, a gap as narrow as this crystal's is often half the real one, or less."]}, "run_times": {"this_property": ["Our DFT code, r²SCAN single point with density of states, 2 runs (50 atoms, 3×3×3 k-mesh, 6×6×6 k-mesh for the density of states): 4.2 to 5.5 min each on 16 vCPUs (AMD EPYC).", "Of these, the runs added for the analysis of the shells (methods run: r²SCAN) used 88 vCPU-minutes.", "Of these, the runs added for the analysis of the band edges (methods run: r²SCAN) used 67 vCPU-minutes.", "A calculation may also rest on runs that weren't added for it."]}}